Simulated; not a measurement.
{"material": "Ni(111) on N-ended TaN(10−12) (tungsten carbide structure)", "family": "metal films on conducting carbides and nitrides", "design": {"metal": "Ni(111)", "substrate": "theta-TaN(10-12):N"}, "interface": "Ni(111) on N-ended TaN(10−12) (tungsten carbide structure)", "metal_structure": "fcc", "model": "A clean film on a clean face, at 0 K. It is strained to a common cell with at least six of its atoms to a layer, and never to a smaller one or a multiple of that, even where the two lattices match, so it usually meets the face at many different sites. The work of adhesion is the work to part them, or twice the metal's surface energy if that is less. The contact angle follows from it by the Young–Dupré equation.", "method": "r²SCAN+rVV10 with PAW at 450 eV, in the DFT code. The learned potential PET-MAD searched for the face's reconstruction and the film's placing, and DFT relaxed the lowest that it found, with the ceramic's lower half held and the film's outer layers rigid. There is no dipole correction. Each material's crystal and surface energy, and an insulator's band edges, were calculated once beforehand, and aren't among this design's timed runs.", "check_against_measurements": {"summary": "The work of adhesion was compared with published wetting, mostly read at second hand (Samsonov 1980, Xiao 1996, Nicholas 1998, Frage 2002, and others). Nearly all is of liquid drops, whose works were divided by 0.78, the median ratio of the liquids' measured tensions to the calculated surface energies. Only six pairs on these crystals were scored, too few for a verdict. Changes between Ag, Cu, Co and Ni on TiN were 0.89 J/m² off, against 1.68 for predicting none. The one change of substrate was 2.7 J/m² off, against a single doubtful angle for Co on ZrN, so the least change is supported only for a change of metal. On TiN and TiC, Ag, Cu, Co and Sn came out 0.5 to 1.2 J/m² too high. Pairs that reacted in the laboratory or were disputed were left out, though some are allowed here, such as Co on TiC. The angle was not scored, and the height is unchecked. Those six are all on the rock salt structure. Two that were found later, Cu on Mo₂C and Ag on Ti₂SnC, were missed by 0.1 and 0.2 J/m². The second was calculated to wet fully, so its value is just twice silver's surface energy. The other structures are unchecked, as are films of Sb, Bi and compounds.", "properties": {"work of adhesion": {"bar": "missed, with an error in a change of 1.30 J/m² where at most 0.45 was allowed, on 4 independent changes where 8 were needed", "least_change_taken_as_resolved": "1.5 J/m²"}}}, "warnings": ["This face's ending names its highest atoms, or an ionic crystal's highest cation, which needn't make up its whole outer plane.", "The pair was screened for reactions by a potential with no spin, which can miss this metal's."], "caution": "Some of these results are doubtful; see the notes after them.", "work_of_adhesion_J_per_m2": 2.75, "work_to_part_J_per_m2": 2.75, "work_to_part_before_sides_relax_J_per_m2": 3.54, "work_to_part_by_PET_MAD_J_per_m2": 2.59, "given_back_as_sides_relax_J_per_m2": {"film": 0.09, "ceramic": 0.7}, "contact_angle_degrees": 84, "metal_surface_energy_J_per_m2": 2.47, "ceramic_surface_energy_mean_of_both_faces_J_per_m2": 3.75, "first_layer_above_highest_ceramic_atom_angstrom": 1.53, "first_layer_to_nearest_ceramic_atom": {"Ni–N": {"least_angstrom": 1.9, "mean_angstrom": 2.29, "film_atoms": 10, "film_atoms_near_the_least": 6, "near_means_within_angstrom": 0.35}, "Ni–Ta": {"least_angstrom": 2.54, "mean_angstrom": 2.83, "film_atoms": 10, "film_atoms_near_the_least": 7, "near_means_within_angstrom": 0.35}}, "in_the_top_angstrom_of_a_cell_of_the_bare_face": "1 N and 1 Ta", "area_angstrom2": 51.3, "film_principal_strains": [0.0122, -0.0262], "angle_as_laid_between_film_shortest_in_plane_bond_and_face_shortest_repeat_degrees": 14.0, "k_mesh": [4, 3, 1], "crystals": ["TaN is indexed in P-6m2, with a = 2.930 Å, c = 2.880 Å, as DFT relaxed it. It started from the Crystallography Open Database's entry 1538016, which PET-MAD relaxed first."], "structure_relaxed_by_PET_MAD": {"cell_angstrom": [[6.529, 0.0, 0.0], [2.585, 7.855, 0.0], [0.0, 0.0, 26.635]], "elements": ["N", "N", "N", "Ta", "Ta", "Ta", "N", "N", "N", "Ta", "Ta", "Ta", "N", "N", "N", "Ta", "Ta", "Ta", "N", "N", "N", "Ta", "Ta", "Ta", "N", "N", "N", "Ta", "Ta", "Ta", "N", "N", "N", "Ta", "Ta", "Ta", "N", "N", "N", "Ta", "Ta", "Ta", "Ni", "Ni", "Ni", "Ni", "Ni", "Ni", "Ni", "Ni", "Ni", "Ni", "Ni", "Ni", "Ni", "Ni", "Ni", "Ni", "Ni", "Ni", "Ni", "Ni", "Ni", "Ni", "Ni", "Ni", "Ni", "Ni", "Ni", "Ni", "Ni", "Ni", "Ni", "Ni", "Ni", "Ni", "Ni", "Ni", "Ni", "Ni", "Ni", "Ni"], "positions_angstrom": [[5.699, 1.23, 13.601], [4.405, 3.822, 13.58], [3.002, 6.435, 13.591], [2.497, 4.503, 12.947], [7.67, 7.139, 12.934], [3.78, 1.9, 12.953], [1.962, 0.974, 12.311], [7.184, 3.606, 12.322], [5.849, 6.218, 12.342], [6.59, 1.664, 11.751], [5.281, 4.285, 11.739], [3.948, 6.899, 11.745], [3.261, 3.272, 11.221], [1.94, 5.896, 11.218], [4.573, 0.659, 11.224], [1.342, 3.952, 10.372], [6.554, 6.572, 10.373], [2.654, 1.331, 10.37], [0.694, 0.347, 9.99], [5.912, 2.965, 9.989], [4.594, 5.588, 9.992], [3.988, 3.642, 9.161], [2.674, 6.26, 9.161], [5.303, 1.024, 9.161], [2.048, 2.667, 8.696], [7.262, 5.286, 8.696], [3.362, 0.049, 8.696], [6.628, 3.328, 7.897], [5.313, 5.946, 7.897], [1.413, 0.71, 7.897], [4.684, 2.351, 7.48], [3.369, 4.969, 7.48], [8.583, 7.588, 7.48], [2.724, 3.007, 6.587], [7.938, 5.625, 6.587], [4.038, 0.388, 6.587], [0.755, 2.019, 6.297], [5.97, 4.637, 6.297], [4.655, 7.255, 6.297], [5.322, 2.67, 5.5], [4.007, 5.289, 5.5], [0.107, 0.052, 5.5], [6.066, 6.57, 15.032], [7.817, 8.202, 15.236], [7.317, 10.555, 15.184], [10.263, 7.304, 15.093], [9.652, 9.675, 14.963], [6.627, 4.222, 15.094], [11.99, 8.896, 15.15], [11.44, 11.21, 15.171], [8.39, 5.795, 15.131], [10.761, 4.968, 15.094], [5.59, 5.195, 17.106], [7.391, 6.785, 17.131], [6.854, 9.15, 17.18], [9.773, 5.98, 17.138], [9.251, 8.333, 17.14], [8.719, 10.69, 17.122], [11.588, 7.54, 17.122], [11.025, 9.898, 17.134], [7.929, 4.432, 17.132], [12.86, 11.49, 17.169], [5.142, 3.849, 19.134], [6.965, 5.42, 19.134], [6.435, 7.777, 19.134], [9.318, 4.635, 19.134], [8.788, 6.991, 19.134], [8.258, 9.348, 19.134], [11.141, 6.206, 19.134], [10.611, 8.562, 19.134], [10.081, 10.918, 19.134], [12.434, 10.133, 19.134], [6.004, 6.467, 21.135], [7.827, 8.038, 21.135], [7.297, 10.395, 21.135], [10.18, 7.253, 21.135], [9.65, 9.609, 21.135], [6.534, 4.111, 21.135], [12.003, 8.824, 21.135], [11.473, 11.18, 21.135], [8.357, 5.682, 21.135], [10.71, 4.896, 21.135]]}, "structure_relaxed_by_DFT": {"cell_angstrom": [[6.529, 0.0, 0.0], [2.585, 7.855, 0.0], [0.0, 0.0, 26.635]], "elements": ["N", "N", "N", "Ta", "Ta", "Ta", "N", "N", "N", "Ta", "Ta", "Ta", "N", "N", "N", "Ta", "Ta", "Ta", "N", "N", "N", "Ta", "Ta", "Ta", "N", "N", "N", "Ta", "Ta", "Ta", "N", "N", "N", "Ta", "Ta", "Ta", "N", "N", "N", "Ta", "Ta", "Ta", "Ni", "Ni", "Ni", "Ni", "Ni", "Ni", "Ni", "Ni", "Ni", "Ni", "Ni", "Ni", "Ni", "Ni", "Ni", "Ni", "Ni", "Ni", "Ni", "Ni", "Ni", "Ni", "Ni", "Ni", "Ni", "Ni", "Ni", "Ni", "Ni", "Ni", "Ni", "Ni", "Ni", "Ni", "Ni", "Ni", "Ni", "Ni", "Ni", "Ni"], "positions_angstrom": [[5.656, 1.226, 13.584], [4.402, 3.812, 13.563], [2.956, 6.401, 13.577], [2.515, 4.499, 12.918], [7.685, 7.153, 12.899], [3.782, 1.913, 12.929], [1.971, 0.982, 12.308], [7.195, 3.614, 12.329], [5.864, 6.231, 12.346], [6.607, 1.678, 11.734], [5.292, 4.297, 11.716], [3.969, 6.911, 11.726], [3.273, 3.281, 11.206], [1.952, 5.906, 11.202], [4.588, 0.666, 11.214], [1.347, 3.957, 10.37], [6.562, 6.576, 10.368], [2.659, 1.336, 10.367], [0.707, 0.354, 10.001], [5.925, 2.97, 10.001], [4.605, 5.596, 10.002], [3.988, 3.642, 9.161], [2.674, 6.26, 9.161], [5.303, 1.024, 9.161], [2.048, 2.667, 8.696], [7.262, 5.286, 8.696], [3.362, 0.049, 8.696], [6.628, 3.328, 7.897], [5.313, 5.946, 7.897], [1.413, 0.71, 7.897], [4.684, 2.351, 7.48], [3.369, 4.969, 7.48], [8.583, 7.588, 7.48], [2.724, 3.007, 6.587], [7.938, 5.625, 6.587], [4.038, 0.388, 6.587], [0.755, 2.019, 6.297], [5.97, 4.637, 6.297], [4.655, 7.255, 6.297], [5.322, 2.67, 5.5], [4.007, 5.289, 5.5], [0.107, 0.052, 5.5], [6.037, 6.552, 15.044], [7.821, 8.161, 15.227], [7.306, 10.497, 15.186], [10.252, 7.262, 15.089], [9.674, 9.644, 14.962], [6.605, 4.188, 15.043], [11.983, 8.878, 15.169], [11.44, 11.192, 15.17], [8.367, 5.768, 15.136], [10.734, 4.915, 15.133], [5.589, 5.183, 17.106], [7.386, 6.768, 17.139], [6.859, 9.133, 17.183], [9.769, 5.966, 17.149], [9.246, 8.323, 17.138], [8.72, 10.681, 17.116], [11.58, 7.529, 17.126], [11.025, 9.884, 17.136], [7.919, 4.411, 17.125], [12.866, 11.472, 17.172], [5.144, 3.851, 19.143], [6.967, 5.422, 19.143], [6.437, 7.778, 19.143], [9.32, 4.636, 19.143], [8.79, 6.993, 19.143], [8.26, 9.349, 19.143], [11.143, 6.207, 19.143], [10.613, 8.564, 19.143], [10.083, 10.92, 19.143], [12.436, 10.135, 19.143], [6.006, 6.469, 21.144], [7.829, 8.04, 21.144], [7.299, 10.397, 21.144], [10.182, 7.255, 21.144], [9.652, 9.611, 21.144], [6.536, 4.113, 21.144], [12.005, 8.826, 21.144], [11.475, 11.182, 21.144], [8.359, 5.684, 21.144], [10.712, 4.898, 21.144]]}, "notes_on_the_results": {"warnings": ["Some of the ceramic's atoms have moments in the joined cell, so its bare slab was relaxed with spin too, from those moments. That lowered it by 0.09 J/m², with moments that ended at up to 0.20 μB. The work to part allows for this, though only roughly, since the two cells' moments needn't be arranged alike. The ceramic's surface energy doesn't."]}, "run_times": ["search of a film's placings with PET-MAD (82 atoms): 66 s on 16 vCPUs (AMD EPYC).", "r²SCAN+rVV10 relaxation of a slab, 6 runs (40 to 82 atoms): 26 to 405 s each on 16 vCPUs (AMD EPYC)."]}